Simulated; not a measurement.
{"formula": "V5Mo4Zn", "space_group": "P4/mmm", "property": "magnetic moments under pressure", "method": {"name": "r²SCAN, from cells of slightly less and more volume with the shape and atoms relaxed, at 0 K", "program": "dft", "known_error": "In our tests of r²SCAN on three strongly magnetic metals, the net moment's fall with pressure was within 12% of the measured one in two of them, but three times too small in YFe₂, and in 29 crystals whose d ln m/d ln V was 1 or more, another meta-GGA found no magnetic order in half, and typically differed by a factor of two in the rest."}, "caution": "The crystal's structure or ground state is in some doubt; see the notes after the results.", "structure": {"cell": {"a": 3.081, "c": 14.977}, "sites": [["V", "1a", 0, 0, 0], ["V", "2g", 0, 0, 0.203], ["V", "2g", 0, 0, 0.4], ["Mo", "2h", 0.5, 0.5, 0.1014], ["Mo", "2h", 0.5, 0.5, 0.3055], ["Zn", "1d", 0.5, 0.5, 0.5]], "relaxed_in": "r²SCAN", "starting_structure": "a calculated one from the Alexandria database"}, "values": {"log_moment_slope_with_log_volume": 11.3, "hydrostatic_bulk_modulus_GPa": 194}, "ground_state": {"method": "r²SCAN", "program": "dft", "energy_above_hull_meV_per_atom": 34, "magnetic_order": "antiferromagnetic"}, "notes_on_the_results": {"notes": ["With 2% less and more volume (steps of 0.02 in ln V), and the shape and atoms relaxed, in the same magnetic order, the pressure changes by +4.07 and −3.70 GPa, which is a bulk modulus of 194 GPa. Each 1% of volume changes a by 0.27% and c by 0.46%.", "The integral of the spin density's size, which is 0.25 μB per atom, changes by −24.35% when squeezed and by +20.80% when stretched, so d ln m/d ln V is 11.29.", "The remaining notes are on the crystal's structure and ground state.", "DFT often gives a metal weak moments that the real one lacks, so this one's may not be real."]}, "run_times": {"this_property": ["r²SCAN relaxation in a fixed cell, 6 runs (10 atoms, 676 k-points, spin-polarised): from 34 s (2 steps) to 59 s (3 steps) on 16 vCPUs (AMD EPYC), summing to 4.8 min."]}}